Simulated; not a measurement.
{"formula": "Ba3BeON2", "space_group": "P4/mmm", "property": "effective masses", "method": {"name": "r²SCAN without spin–orbit coupling or phonons, as the bare bands' conductivity masses, averaged over each edge's carriers at 300 K", "program": "The DFT code and BoltzTraP2 26.3.1"}, "notes": ["A carrier's mass is the harmonic mean over directions.", "The distance to the next band is the least at one k-point, among the states within 0.1 eV of the edge."], "caution": "Some of these results are doubtful; see the notes after them.", "structure": {"cell": {"a": 4.054, "c": 8.808}, "sites": [["Ba", "1a", 0, 0, 0], ["Ba", "2h", 0.5, 0.5, 0.2956], ["Be", "1b", 0, 0, 0.5], ["O", "1c", 0.5, 0.5, 0], ["N", "2g", 0, 0, 0.3244]], "relaxed_in": "r²SCAN", "starting_structure": "a calculated one, made by putting other elements into a structure from the Materials Project or the Crystallography Open Database and relaxing it with the learned potential PET-OMat"}, "values": {"electron_mass_mₑ": 0.55, "electron_masses_by_direction_mₑ": {"in the ab plane": 0.4, "along c": 2.1}, "electron_density_of_states_mass_mₑ": 0.74, "effective_density_of_conduction_states_at_300_K_per_cm3": 1.6e+19, "conduction_bottom_at": "Γ", "distance_to_the_next_conduction_band_eV": 0.99, "hole_mass_mₑ": 1.0, "hole_masses_by_direction_mₑ": {"in the ab plane": 0.78, "along c": 3.4}, "hole_density_of_states_mass_mₑ": 2.7, "effective_density_of_valence_states_at_300_K_per_cm3": 1.1e+20, "valence_top_at": "A", "distance_to_the_next_valence_band_eV": 0.0}, "ground_state": {"method": "r²SCAN", "program": "dft", "energy_above_hull_meV_per_atom": 32, "magnetic_order": "none"}, "notes_on_the_results": {"notes": ["Two bands meet at the valence top, to within 5 meV.", "The gap of these bands, 0.78 eV, is well under HSE06's with spin–orbit coupling, 1.39, so their edges may be other states than the real ones, or have other shapes.", "The remaining notes are on the crystal's structure and ground state.", "At its size, the gap in r²SCAN is typically 20 to 40% too narrow, by our tests, and can be under half the real one."], "on_the_method": {"known_error": "These bands' gap is far from HSE06's, which our tests don't cover, and a light band's mass can then be off by a factor of two or more."}}, "run_times": {"this_property": ["r²SCAN single point with band energies, 2 runs (7 atoms, 144 k-points): 14 s (bands at 50 k-points) and 19 s (bands at 190 k-points) on 4 vCPUs (Intel Xeon).", "r²SCAN single point with band energies, 4 runs (7 atoms, 144 k-points): from 6 s (bands at 246 k-points) to 13 s (bands at 320 k-points) on 16 vCPUs (Intel Xeon), summing to 38 s.", "BoltzTraP2, band interpolation and Boltzmann transport (7 atoms, 4 bands, 708 irreducible k-points): 26 s on 4 vCPUs (AMD EPYC).", "Together these used 14 vCPU-minutes."]}}